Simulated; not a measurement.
{"formula": "Zn2InPN4", "space_group": "Pmn2_1", "property": "core-level binding energy in X-ray photoemission", "of": {"line": "N 1s"}, "method": {"name": "HSE06 without the valence electrons' spin–orbit coupling, with a core electron taken out of one atom in a supercell of 64 atoms, and the valence electrons relaxed (ΔSCF)", "program": "dft", "known_error": "In our tests without moments, this calculation in HSE06 missed 25 measured lines of B to Ti by 0.45 eV on average, mostly on the low side."}, "notes": ["The hole leaves the supercell charged. The DFT code adds 0.42 eV for its periodic images, with the electrons' permittivity of 5.2 to 5.5 that it gives in r²SCAN.", "Counted from the valence band's top, an energy tells as much of that top as of the atom's charge, and a spectrum that is counted from the Fermi level would lie higher.", "The sites of N are numbered as the structure lists them, and a value without a site is the mean over its atoms.", "The energies are the calculation's own, with no measured line to set their scale. In the supercell, the DFT code's search for a lower state of the electrons was off. Satellites, vibrations and surfaces are left out.", "The remaining notes are on the crystal's structure and ground state.", "The gap in r²SCAN is typically 20 to 30% too narrow, by our tests."], "values": {"binding_energy_from_the_valence_band_top_eV": 394.92, "binding_energy_from_the_valence_band_top_by_site_eV": {"N1": 394.92, "N2": 394.79, "N3": 394.99}, "counted_from": "the valence band's top"}, "structure": {"cell": {"a": 6.389, "b": 5.513, "c": 5.226}, "sites": [["Zn", "4b", 0.2477, 0.1694, 0], ["In", "2a", 0, 0.3476, 0.4986], ["P", "2a", 0, 0.6806, 0.0015], ["N", "2a", 0, 0.3912, 0.9101], ["N", "2a", 0, 0.6958, 0.3169], ["N", "4b", 0.2095, 0.8222, 0.8866]], "relaxed_in": "r²SCAN", "starting_structure": "a calculated one from the Alexandria database"}, "ground_state": {"method": "r²SCAN", "program": "dft", "energy_above_hull_meV_per_atom": 0, "magnetic_order": "none"}, "notes_on_the_results": {"notes": ["The same calculation in plain r²SCAN gives a mean of 396.03 eV. Part of that difference is the core's own, and alike in all of the element's crystals."]}, "run_times": {"this_property": ["HSE06 single point (16 atoms, 64 k-points): 31 s on 16 vCPUs (AMD EPYC).", "r²SCAN DFPT permittivity and Born charges with their ground state (16 atoms, 96 k-points, further k-points of its own for the field's response): 20 s on 16 vCPUs (AMD EPYC).", "pydefect, image-charge correction: 2 s on 4 vCPUs (Intel Xeon).", "HSE06 ΔSCF core-level binding energy from a ground state and a spin-polarised core-hole run, 3 runs (64 atoms, 16 k-points): 13 to 47 min each on 32 vCPUs (AMD EPYC), summing to 76 min.", "r²SCAN single point (16 atoms, 64 k-points): 10 s on 4 vCPUs (AMD EPYC).", "r²SCAN ΔSCF core-level binding energy from a ground state and a spin-polarised core-hole run, 3 runs (64 atoms, 16 k-points): 89 s to 2.1 min each on 16 vCPUs (AMD EPYC), summing to 5.1 min.", "Together these used 42 vCPU-hours."]}}